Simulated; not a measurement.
{"series": "Ce on Ga's site in different crystals", "what_changes": "the host, in order of its band gap", "about": "These values are gathered from the members' own records, and the series may have further members that aren't given here. A pair of members is compared in the methods that have both. The methods disagree on it if two put it in opposite orders, each by more than any stated margin, and it's otherwise too close to tell if one is within that margin. Signs are counted likewise. A percentage is null where the mean size is within the margin. Agreement between methods doesn't show that they're right.", "quantities": [{"quantity": "the donor level, at which it stops being positive, in eV below the conduction-band bottom", "methods_and_checks": ["Each member is one guest atom in a supercell at one k-point, corrected for the cell's size, and usually by a larger cell in r²SCAN, which in narrow gaps has four. With VASP its structures were searched for in PBEsol and relaxed in r²SCAN, with rVV10 where that is named. The hybrids HSE06 and DD-RSH-CAM, in our DFT code, start mainly from those and from each other's, and r²SCAN's levels are set against HSE06's band edges, so the three aren't independent. Spin–orbit coupling is left out. Where an element has several sites, members may be on different ones. A value that isn't settled is left out, and the members' own records have further doubts. On 104 measured levels r²SCAN was 14% of the gap off on average, which passed our mark. It missed on 3d metals on a site and in Ge. On 105 measured levels HSE06 was 13% of the gap off on average, which passed our mark. It missed on 3d metals on a site, on interstitials and in Ge. On 98 measured levels DD-RSH-CAM was 16% of the gap off on average, which passed our mark. It missed on 3d metals on a site, on interstitials, in Ge, on single acceptors, on interstitial hydrogen and on 3d metals. The tests of the method as it's run here weren't blind: the calculation, and our rules for which values count, were refined after results on those cases had been seen, though nothing was fitted to them. In earlier blind tests against measurement, all three passed our mark on hydrogen and missed it on single donors, and r²SCAN passed it on 3d metals and missed it on single acceptors. A level in the gap is never negative, so the tally of signs says nothing here."], "members": [{"member": "GaSb (F-43m)", "note": "None was found in HSE06. It isn't settled in DD-RSH-CAM.", "r²SCAN+rVV10": 0.79}, {"member": "GaAlSb2 (P-4m2)", "note": "None was found in HSE06 and DD-RSH-CAM.", "r²SCAN+rVV10": 1.04}, {"member": "GaAs (F-43m)", "r²SCAN": 1.12, "HSE06": 1.23, "DD-RSH-CAM": 1.38}, {"member": "Ga7AlAs8 (F-43m)", "note": "It isn't settled in HSE06 and DD-RSH-CAM.", "r²SCAN": 1.18}, {"member": "Ga3AlAs4 (P-43m)", "note": "None was found in HSE06.", "r²SCAN": 1.41, "DD-RSH-CAM": 1.86}, {"member": "GaAlAs2 (P-4m2)", "note": "None was found in HSE06 and DD-RSH-CAM.", "r²SCAN": 1.7}, {"member": "ZnInGaO4 (R3m)", "note": "It isn't settled in r²SCAN.", "HSE06": 0.26, "DD-RSH-CAM": 0.61}, {"member": "GaP (F-43m)", "r²SCAN": 1.71, "HSE06": 1.97, "DD-RSH-CAM": 1.94}, {"member": "Ga3AlP4 (P-43m)", "note": "None was found in HSE06 and DD-RSH-CAM.", "r²SCAN": 1.84}, {"member": "GaAl3P4 (P-43m)", "note": "None was found in HSE06.", "r²SCAN": 1.74, "DD-RSH-CAM": 2.42}, {"member": "GaN (P6_3mc)", "r²SCAN": 0.92, "HSE06": 1.18, "DD-RSH-CAM": 1.06}, {"member": "Ga2O3 (C2/m)", "note": "It isn't settled in r²SCAN.", "HSE06": 0.95, "DD-RSH-CAM": 1.38}, {"member": "Ga2O3 (R-3c)", "note": "It isn't settled in r²SCAN.", "HSE06": 1.19, "DD-RSH-CAM": 1.5}, {"member": "GaAl7N8 (Cm)", "r²SCAN": 2.31, "HSE06": 2.71, "DD-RSH-CAM": 2.78}], "agreement": {"margin": 0.05, "all methods": {"on_each_member's_sign": {"agree": 9, "disagree": 0}, "on_each_pair's_order": {"agree": 24, "disagree": 1, "too_close_to_tell": 5}}, "DD-RSH-CAM against r²SCAN": {"on_each_member's_sign": {"agree": 6, "disagree": 0}, "on_each_pair's_order": {"agree": 14, "disagree": 0, "too_close_to_tell": 1}, "mean_difference": 0.372, "mean_absolute_difference_as_percent_of_the_mean_size": 24.2, "mean_absolute_difference_in_changes_between_members_as_percent_of_their_mean_size": 39.6}, "HSE06 against r²SCAN": {"on_each_member's_sign": {"agree": 4, "disagree": 0}, "on_each_pair's_order": {"agree": 5, "disagree": 0, "too_close_to_tell": 1}, "mean_difference": 0.257, "mean_absolute_difference_as_percent_of_the_mean_size": 17.0, "mean_absolute_difference_in_changes_between_members_as_percent_of_their_mean_size": 18.3}}}, {"quantity": "formation energy from the elements at 0 K, with the Fermi level in mid-gap, in eV", "methods_and_checks": ["The guest comes from its element at 0 K, and any atom that it replaces returns to its own, so no compound limits their chemical potentials. The Fermi level is in the middle of HSE06's gap, and each method has its own lowest charge there. The elements have r²SCAN's structures and magnetic orders in each method, but for weak moments and moves worth under 0.05 eV, and any change that r²SCAN found in a larger supercell is added in each. Unless it's noted otherwise, the r²SCAN and rev-vdW-DF2 values are VASP's, shifted by our DFT code's difference from it on single points in r²SCAN. The HSE06 value comes from the same code and supercells as its levels, with no dispersion forces. The rev-vdW-DF2 value comes from single points in VASP on r²SCAN's structures and spins, at each charge within 0.5 eV of the lowest in r²SCAN. HSE06's and rev-vdW-DF2's formation energies haven't been checked against measurements."], "members": [{"member": "GaSb (F-43m)", "note": "HSE06's value rests on elemental Ce, and a hybrid is poorly suited to a metal with partly filled d bands.", "r²SCAN+rVV10": 0.27, "HSE06": -0.37, "rev-vdW-DF2": 0.49}, {"member": "GaAlSb2 (P-4m2)", "note": "HSE06's value rests on elemental Ce, and a hybrid is poorly suited to a metal with partly filled d bands.", "r²SCAN+rVV10": 0.2, "HSE06": -0.53, "rev-vdW-DF2": 0.63}, {"member": "GaAs (F-43m)", "note": "HSE06's value rests on elemental Ce, and a hybrid is poorly suited to a metal with partly filled d bands.", "r²SCAN": 0.31, "HSE06": -0.39, "rev-vdW-DF2": 0.77}, {"member": "Ga7AlAs8 (F-43m)", "r²SCAN": 0.29, "rev-vdW-DF2": 0.78}, {"member": "Ga3AlAs4 (P-43m)", "note": "HSE06's value rests on elemental Ce, and a hybrid is poorly suited to a metal with partly filled d bands.", "r²SCAN": 0.23, "HSE06": -0.47, "rev-vdW-DF2": 0.81}, {"member": "GaAlAs2 (P-4m2)", "note": "HSE06's value rests on elemental Ce, and a hybrid is poorly suited to a metal with partly filled d bands.", "r²SCAN": 0.01, "HSE06": -0.71, "rev-vdW-DF2": 0.76}, {"member": "ZnInGaO4 (R3m)", "note": "HSE06's value rests on elemental Ce, and a hybrid is poorly suited to a metal with partly filled d bands.", "r²SCAN": -3.51, "HSE06": -3.97, "rev-vdW-DF2": -3.21}, {"member": "GaP (F-43m)", "note": "HSE06's value rests on elemental Ce, and a hybrid is poorly suited to a metal with partly filled d bands.", "r²SCAN": 0.58, "HSE06": -0.12, "rev-vdW-DF2": 1.02}, {"member": "Ga3AlP4 (P-43m)", "note": "HSE06's value rests on elemental Ce, and a hybrid is poorly suited to a metal with partly filled d bands.", "r²SCAN": 0.52, "HSE06": -0.25, "rev-vdW-DF2": 1.12}, {"member": "GaAl3P4 (P-43m)", "note": "HSE06's value rests on elemental Ce, and a hybrid is poorly suited to a metal with partly filled d bands.", "r²SCAN": 0.22, "HSE06": -0.56, "rev-vdW-DF2": 0.84}, {"member": "GaN (P6_3mc)", "note": "HSE06's value rests on elemental Ce, and a hybrid is poorly suited to a metal with partly filled d bands.", "r²SCAN": -0.37, "HSE06": -0.8, "rev-vdW-DF2": -0.09}, {"member": "Ga2O3 (C2/m)", "note": "HSE06's value rests on elemental Ce, and a hybrid is poorly suited to a metal with partly filled d bands.", "r²SCAN": -3.54, "HSE06": -4.01, "rev-vdW-DF2": -3.3}, {"member": "Ga2O3 (R-3c)", "note": "HSE06's value rests on elemental Ce, and a hybrid is poorly suited to a metal with partly filled d bands.", "r²SCAN": -3.11, "HSE06": -3.61, "rev-vdW-DF2": -2.84}, {"member": "GaAl7N8 (Cm)", "note": "The charge in mid-gap is +1 in r²SCAN, 0 in HSE06, +1 in rev-vdW-DF2. HSE06's value rests on elemental Ce, and a hybrid is poorly suited to a metal with partly filled d bands.", "r²SCAN": 0.94, "HSE06": 0.39, "rev-vdW-DF2": 1.18}], "agreement": {"margin": 0.1, "all methods": {"on_each_member's_sign": {"agree": 5, "disagree": 8, "too_close_to_tell": 1}, "on_each_pair's_order": {"agree": 67, "disagree": 4, "too_close_to_tell": 18}}, "HSE06 against rev-vdW-DF2": {"on_each_member's_sign": {"agree": 4, "disagree": 8, "too_close_to_tell": 1}, "on_each_pair's_order": {"agree": 60, "disagree": 4, "too_close_to_tell": 14}, "mean_difference": -1.04, "mean_absolute_difference_as_percent_of_the_mean_size": 79.6, "mean_absolute_difference_in_changes_between_members_as_percent_of_their_mean_size": 19.3}, "r²SCAN against rev-vdW-DF2": {"on_each_member's_sign": {"agree": 10, "disagree": 0, "too_close_to_tell": 2}, "on_each_pair's_order": {"agree": 53, "disagree": 0, "too_close_to_tell": 13}, "mean_difference": -0.439, "mean_absolute_difference_as_percent_of_the_mean_size": 31.5, "mean_absolute_difference_in_changes_between_members_as_percent_of_their_mean_size": 11.2}, "r²SCAN+rVV10 against rev-vdW-DF2": {"on_each_member's_sign": {"agree": 2, "disagree": 0}, "on_each_pair's_order": {"agree": 0, "disagree": 0, "too_close_to_tell": 1}, "mean_difference": -0.325, "mean_absolute_difference_as_percent_of_the_mean_size": 58.0, "mean_absolute_difference_in_changes_between_members_as_percent_of_their_mean_size": 150.0}}}]}